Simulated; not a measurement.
{"formula": "C5H11CuNO7S", "space_group": "P2_1", "property": "electric field gradients and quadrupole couplings", "method": {"name": "r²SCAN+rVV10", "program": "dft", "known_error": "In our tests on 74 crystals, none a known magnet or with a U, 83 quadrupole couplings lay typically 10% from the measured ones, but small ones can be far off, and in four salts with nearly degenerate d orbitals Fe's Mössbauer splittings were mostly 1.6 to 3 times too large."}, "notes": ["The gradients are for atoms at rest. Vzz is the tensor's principal value of largest size. A coupling is the size of eQVzz/h, for the isotope's tabulated quadrupole moment Q (Stone, IAEA, INDC(NDS)-0833, 2021). A site's number counts its element's sites in the structure's order.", "The gradients are those of the magnetic state, whose order, uneven filling of the orbitals or slight distortion can give a site a gradient or an asymmetry that the structure's symmetry forbids. Where it makes a site's atoms differ, the largest is given. An NQR line leaves out the hyperfine field of that order, which would split it.", "Our tests had no ²H, and no ¹⁴N in a molecule. Where water or a CH₃, NH₃ or NH₄ group turns, a measured coupling is an average, and can be far smaller.", "The remaining notes are on the crystal's structure and ground state.", "r²SCAN binds monovalent Cu in oxides too weakly against divalent Cu and the metal, by about 0.1 eV for each Cu atom in our test against measurement. So it makes Cu₂O unstable against CuO and Cu, though the real one is stable.", "Without a U, the gap in r²SCAN+rVV10 of a compound with moments on an open d shell can be several times too narrow.", "r²SCAN+rVV10 can choose the wrong magnetic order, or give one to a crystal that really has none."], "caution": "Some of these results are doubtful; see the notes after them.", "values": {"sites": {"N": {"Vzz_1e21_V_per_m2": -6.95, "asymmetry": 0.58, "isotope": "14N", "quadrupole_coupling_size_MHz": 3.44, "highest_NQR_line_MHz": 3.07}, "H1": {"Vzz_1e21_V_per_m2": 2.63, "asymmetry": 0.05, "isotope": "2H", "quadrupole_coupling_size_MHz": 0.182, "highest_NQR_line_MHz": 0.139}, "H2": {"Vzz_1e21_V_per_m2": 3.61, "asymmetry": 0.11, "isotope": "2H", "quadrupole_coupling_size_MHz": 0.25, "highest_NQR_line_MHz": 0.194}, "H3": {"Vzz_1e21_V_per_m2": 2.75, "asymmetry": 0.03, "isotope": "2H", "quadrupole_coupling_size_MHz": 0.19, "highest_NQR_line_MHz": 0.144}, "H4": {"Vzz_1e21_V_per_m2": 3.52, "asymmetry": 0.13, "isotope": "2H", "quadrupole_coupling_size_MHz": 0.243, "highest_NQR_line_MHz": 0.19}, "H5": {"Vzz_1e21_V_per_m2": 2.89, "asymmetry": 0.12, "isotope": "2H", "quadrupole_coupling_size_MHz": 0.2, "highest_NQR_line_MHz": 0.156}, "H6": {"Vzz_1e21_V_per_m2": 3.59, "asymmetry": 0.11, "isotope": "2H", "quadrupole_coupling_size_MHz": 0.248, "highest_NQR_line_MHz": 0.193}, "H7": {"Vzz_1e21_V_per_m2": 2.8, "asymmetry": 0.18, "isotope": "2H", "quadrupole_coupling_size_MHz": 0.194, "highest_NQR_line_MHz": 0.154}, "H8": {"Vzz_1e21_V_per_m2": 2.64, "asymmetry": 0.03, "isotope": "2H", "quadrupole_coupling_size_MHz": 0.182, "highest_NQR_line_MHz": 0.138}, "H9": {"Vzz_1e21_V_per_m2": 3.25, "asymmetry": 0.13, "isotope": "2H", "quadrupole_coupling_size_MHz": 0.225, "highest_NQR_line_MHz": 0.176}, "H10": {"Vzz_1e21_V_per_m2": 2.53, "asymmetry": 0.06, "isotope": "2H", "quadrupole_coupling_size_MHz": 0.175, "highest_NQR_line_MHz": 0.134}, "H11": {"Vzz_1e21_V_per_m2": 3.2, "asymmetry": 0.14, "isotope": "2H", "quadrupole_coupling_size_MHz": 0.221, "highest_NQR_line_MHz": 0.173}, "Cu": {"Vzz_1e21_V_per_m2": -15.0, "asymmetry": 0.11, "Vzz_axis": "at 89° to its shortest bond (to O)", "isotope": "63Cu", "quadrupole_coupling_size_MHz": 79.5, "highest_NQR_line_MHz": 39.9}, "C1": {"Vzz_1e21_V_per_m2": 2.72, "asymmetry": 0.99}, "C2": {"Vzz_1e21_V_per_m2": 3.92, "asymmetry": 0.47}, "C3": {"Vzz_1e21_V_per_m2": 2.5, "asymmetry": 0.64}, "C4": {"Vzz_1e21_V_per_m2": 2.66, "asymmetry": 0.59}, "C5": {"Vzz_1e21_V_per_m2": 3.76, "asymmetry": 0.39}, "O1": {"Vzz_1e21_V_per_m2": -12.9, "asymmetry": 0.42, "isotope": "17O", "quadrupole_coupling_size_MHz": 7.98, "highest_NQR_line_MHz": 2.32}, "O2": {"Vzz_1e21_V_per_m2": 10.4, "asymmetry": 0.59, "isotope": "17O", "quadrupole_coupling_size_MHz": 6.42, "highest_NQR_line_MHz": 1.82}, "O3": {"Vzz_1e21_V_per_m2": -12.8, "asymmetry": 0.87, "isotope": "17O", "quadrupole_coupling_size_MHz": 7.94, "highest_NQR_line_MHz": 2.14}, "O4": {"Vzz_1e21_V_per_m2": 9.95, "asymmetry": 0.75, "isotope": "17O", "quadrupole_coupling_size_MHz": 6.16, "highest_NQR_line_MHz": 1.7}, "O5": {"Vzz_1e21_V_per_m2": -14.4, "asymmetry": 0.51, "isotope": "17O", "quadrupole_coupling_size_MHz": 8.94, "highest_NQR_line_MHz": 2.56}, "O6": {"Vzz_1e21_V_per_m2": -12.8, "asymmetry": 0.8, "isotope": "17O", "quadrupole_coupling_size_MHz": 7.9, "highest_NQR_line_MHz": 2.16}, "O7": {"Vzz_1e21_V_per_m2": -12.7, "asymmetry": 0.47, "isotope": "17O", "quadrupole_coupling_size_MHz": 7.86, "highest_NQR_line_MHz": 2.27}, "S": {"Vzz_1e21_V_per_m2": -28.0, "asymmetry": 0.63, "isotope": "33S", "quadrupole_coupling_size_MHz": 46.9, "highest_NQR_line_MHz": 25.0}}}, "structure": {"cell": {"a": 5.051, "b": 9.686, "c": 9.773, "beta": 103.14}, "sites": [["N", "2a", 0.1673, -0.0002, 0.2549], ["H", "2a", 0.0512, 0.9467, 0.0423], ["H", "2a", 0.3336, 0.6543, 0.2695], ["H", "2a", 0.2033, 0.3439, 0.2119], ["H", "2a", 0.1851, 0.105, 0.7632], ["H", "2a", 0.3359, 0.9458, 0.2434], ["H", "2a", 0.1944, 0.6393, 0.3974], ["H", "2a", 0.3531, 0.9603, 0.6299], ["H", "2a", 0.3925, 0.2254, 0.1322], ["H", "2a", 0.4159, 0.0199, 0.8637], ["H", "2a", 0.4664, 0.1338, 0.3644], ["H", "2a", 0.4718, 0.3739, 0.463], ["Cu", "2a", 0.0132, 0.891, 0.3932], ["C", "2a", 0.0331, 0.5029, 0.8806], ["C", "2a", 0.0916, 0.1887, 0.4141], ["C", "2a", 0.2217, 0.2361, 0.1826], ["C", "2a", 0.2529, 0.1391, 0.3087], ["C", "2a", 0.3034, 0.4398, 0.8712], ["O", "2a", 0.0946, 0.6168, 0.5599], ["O", "2a", 0.1692, 0.3045, 0.4721], ["O", "2a", 0.1678, 0.6741, 0.3014], ["O", "2a", 0.3163, 0.3812, 0.7555], ["O", "2a", 0.3534, 0.9189, 0.5367], ["O", "2a", 0.3589, 0.0582, 0.7683], ["O", "2a", 0.5, 0.4494, 0.9728], ["S", "2a", 0.0949, 0.6836, 0.9341]], "relaxed_in": "r²SCAN+rVV10", "starting_structure": "a measured one from the Crystallography Open Database"}, "ground_state": {"method": "r²SCAN+rVV10", "program": "dft", "energy_above_hull_meV_per_atom": 146, "magnetic_order": "antiferromagnetic"}, "notes_on_the_results": {"notes": ["Among the atoms of Cu, Vzz lies along 2 different directions.", "By Löwdin's projections, Cu's d orbitals hold 9.29 electrons, and dxy + dx²−y² − (dxz + dyz)/2 − dz² is −0.63, with z along the axis of Vzz. These counts move charge from anions to cations, so they compare only between sites with like neighbours, and to about 0.03 electron. A positive imbalance makes Vzz more positive, but uneven p orbitals, which aren't counted, often outweigh it.", "Where the asymmetry is near 1, Vzz's sign and axis say little."]}, "run_times": {"this_property": ["r²SCAN+rVV10 single point with electric field gradients (104 atoms, 48 k-points, spin-polarised): 2.8 min on 16 vCPUs (AMD EPYC).", "r²SCAN+rVV10 single point (104 atoms, 48 k-points, spin-polarised): 3.2 min on 16 vCPUs (AMD EPYC).", "Together these used 95 vCPU-minutes."]}}